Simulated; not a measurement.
{"formula": "Cs3K2AuBi2", "space_group": "R-3m", "property": "relaxed structure and formation energy", "method": {"name": "r²SCAN+rVV10", "program": "our DFT code"}, "notes": ["A learned potential took the relaxation's first steps, and DFT finished it. No distortion of lower symmetry was looked for, except any that an order of spins or orbitals brings, so the crystal may be unstable against one.", "The values with spin–orbit coupling rest on a further run, with no atom moved. All the others leave it out. In our tests on six compounds, our DFT code and VASP differed by 0.01 eV per atom on average in the coupling's effect on the formation energy.", "The hull is built from a list of measured and predicted phases of these elements, in the same method. Most of those were relaxed by a learned potential and then loosely by DFT, which in a few left the potential's cell as it was.", "In our tests the cohesive energies of 22 transition metals missed by 0.4 eV per atom on average, and a compound carries its elements' errors in proportion.", "Without spin–orbit coupling, which lowers free atoms of Tl, Pb, Bi and Po, the cohesive energy is too high.", "A label such as Cs1 counts that element's sites, in the structure's order.", "The formation energy is relative to bcc Cs, bcc K, fcc Au and rhombohedral Bi.", "Our list of phases has no other structure of this formula, so none was compared.", "Without spin–orbit coupling, the gap in r²SCAN+rVV10 of a compound of Pb, Bi or Po can be far wider than the real one, as it is in PbTe and Bi₂Te₃.", "With spin–orbit coupling a gap in r²SCAN+rVV10 is usually too narrow, so it needn't be nearer the real one than the gap without."], "structure": {"cell": {"a": 6.249, "c": 29.63}, "sites": [["Cs", "3a", 0, 0, 0], ["Cs", "6c", 0, 0, 0.1391], ["K", "6c", 0, 0, 0.2846], ["Au", "3b", 0, 0, 0.5], ["Bi", "6c", 0, 0, 0.4072]], "relaxed_in": "r²SCAN+rVV10", "before_relaxation": {"source": "a guess, made by putting other elements into another crystal's structure, and relaxing or resizing it with learned potentials", "space_group": "R-3m", "cell": {"a": 6.299, "c": 29.708}, "sites": [["Cs", "3a", 0, 0, 0], ["Cs", "6c", 0, 0, 0.1386], ["K", "6c", 0, 0, 0.284], ["Au", "3b", 0, 0, 0.5], ["Bi", "6c", 0, 0, 0.407]]}}, "values": {"formation_energy_eV_per_atom": -0.569, "energy_above_hull_meV_per_atom": 0, "cohesive_energy_eV_per_atom": 2.2, "band_gap_eV": 1.01, "gap_is_direct": false, "least_direct_gap_eV": 1.4, "density_g_per_cm3": 5.43, "volume_Å3_per_atom": 41.75, "magnetic_order": "none", "formation_energy_with_spin_orbit_eV_per_atom": -0.552, "band_gap_with_spin_orbit_eV": 0.58, "least_direct_gap_with_spin_orbit_eV": 1.05, "dimensions_of_bonding": 3, "is_polar": false, "nearest_neighbours_Å": {"Au–Bi": 2.75, "K–Bi": 3.64, "Cs–Au": 3.7, "Cs–K": 3.89}, "neighbours": {"Cs1": "6 K at 3.89 Å, 2 Cs at 4.12 Å and 6 Bi at 4.22 Å", "Cs2": "3 Au at 3.70 Å, 4 Cs (3 at 3.96 and 1 at 4.12 Å), 3 Bi at 4.09 Å and 4 K (1 at 4.31 and 3 at 4.49 Å)", "K": "4 Bi (1 at 3.64 and 3 at 3.68 Å) and 7 Cs (3 at 3.89, 1 at 4.31 and 3 at 4.49 Å)", "Au": "2 Bi at 2.75 Å (180° apart) and 6 Cs at 3.70 Å", "Bi": "1 Au at 2.75 Å, 4 K (1 at 3.64 and 3 at 3.68 Å) and 6 Cs (3 at 4.09 and 3 at 4.22 Å)"}, "lowest_mixture_of_other_formulas": [{"formula": "Cs2AuBi", "space_group": "Cmcm", "share_of_atoms": 0.5, "formation_energy_eV_per_atom": -0.536, "structure_is_by_analogy": true}, {"formula": "CsK2Bi", "space_group": "Fm-3m", "share_of_atoms": 0.5, "formation_energy_eV_per_atom": -0.552, "structure_is_from": "the Materials Project"}], "energy_above_that_mixture_meV_per_atom": -25}, "notes_on_the_results": {"notes": ["The relaxed crystal is itself among the listed phases, one built by analogy with a form of Cs₃K₂AuSb₂.", "No moments survive from a start with parallel spins.", "The band gap is indirect, from the zone-boundary point k = (0, 0, 1.5) to Γ. The least direct gap lies at Γ. Here k is in the reciprocal axes of the conventional cell."], "on_the_method": {"known_error": "On compounds with a large volume per atom in our tests, it missed measured formation enthalpies by 0.06 eV per atom and volumes by 1.7% on average. Its competing phases and elements may have used any of our builds. Put on one zero, their energies agreed within 0.13 meV per atom in nine of ten, but about one magnetic run in fifty ended in another state."}}, "run_times": {"relaxation_and_ground_state": ["The learned potential PET-MAD, first guess at the structure, which DFT may not use (8 atoms): 13 s on 4 vCPUs (AMD EPYC).", "Our DFT code, r²SCAN+rVV10 single point, 2 runs (8 atoms): 7 s (25 k-points) and 18 s (32 k-points, spin-polarised) on 4 vCPUs (Intel Xeon).", "Our DFT code, r²SCAN+rVV10 relaxation (8 atoms, 64 k-points, 6 steps): 25 s on 4 vCPUs (Intel Xeon).", "Our DFT code, r²SCAN+rVV10 relaxation (8 atoms, 108 k-points, 2 steps): 6 s on 16 vCPUs (Intel Xeon).", "Our DFT code, r²SCAN+rVV10 single point with band energies, 2 runs (8 atoms, 32 k-points): 5 s (bands at 6 k-points) and 18 s (bands at 40 k-points) on 4 vCPUs.", "Our DFT code, r²SCAN+rVV10+SOC single point with band energies, 2 runs (8 atoms, 25 k-points): 7 s (with a search for the band edges over many further k-points) and 12 s (bands at 8 k-points) on 16 vCPUs (Intel Xeon).", "Together these used 12 vCPU-minutes."]}}